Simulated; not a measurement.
{"formula": "Cs2WCl6", "space_group": "Fm-3m", "property": "altermagnetism and spin splitting", "method": {"name": "r²SCAN+U+rVV10 (U = 3 eV on W)", "program": "dft", "known_error": "Its classing of a given order agreed with a second analysis for all 137 antiferromagnets in our tests, so it is as sure as the calculated order and structure."}, "notes": ["These values belong to the calculated collinear order, which may well not be the real one, and another order would have others.", "The values leave out spin–orbit coupling.", "The remaining notes are on the crystal's structure and ground state.", "The magnetic orders were compared without spin–orbit coupling, which is strong on W, and can change which is lowest.", "r²SCAN+U+rVV10 can choose the wrong magnetic order, or give one to a crystal that really has none."], "caution": "The crystal's structure or ground state is in some doubt; see the notes after the results.", "structure": {"cell": {"a": 10.206}, "sites": [["Cs", "8c", 0.25, 0.25, 0.25], ["W", "4a", 0, 0, 0], ["Cl", "24e", 0.2354, 0, 0]], "relaxed_in": "r²SCAN+U+rVV10 (U = 3 eV on W)", "starting_structure": "a measured one from the Crystallography Open Database"}, "values": {"is_altermagnet": false, "largest_spin_moment_within_a_sphere_μB": 1.27}, "ground_state": {"method": "r²SCAN+U+rVV10", "program": "dft", "energy_above_hull_meV_per_atom": 0, "magnetic_order": "antiferromagnetic"}, "notes_on_the_results": {"notes": ["In the calculated order, spins are opposed in 2/3 of the W–W pairs at 7.21 Å and in 1/3 at 7.22 Å. The real crystal's pattern can be another.", "It isn't an altermagnet, since a translation takes one spin's atoms to the other's, which makes the two spins' bands the same at every k-point. None of the orders that were searched is one.", "The remaining notes are on the crystal's structure and ground state.", "The spins lie 7.2 Å or more apart and hardly couple, so they would be paramagnetic at all but the lowest temperatures.", "The gap in r²SCAN+U+rVV10 may be too narrow, but a U on Mo or W can also open a gap in a crystal that is really a metal."]}}